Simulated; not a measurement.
{"formula": "Rb3Na2TlBi2", "space_group": "P3m1", "property": "band gap", "method": {"name": "HSE06, without phonons or spin–orbit coupling, but for the values that name the coupling", "program": "dft", "known_error": "In our tests on 56 compounds of Tl, Pb or Bi, HSE06 without spin–orbit coupling missed the measured gap by 0.5 eV on average, and was usually too wide."}, "notes": ["The change that spin–orbit coupling makes to the gap is from HSE06 made self-consistent with it.", "The gap with the coupling is the one to compare with measurement.", "In our tests on 16 gaps under 4 eV, HSE06 with the coupling was 0.2 eV narrower than measured on average, and it can be 1 eV narrower in an ionic crystal.", "The remaining notes are on the crystal's structure and ground state.", "The ground state's two gaps alone don't show whether spin–orbit coupling has inverted the bands."], "caution": "Some of these results are doubtful; see the notes after them.", "structure": {"cell": {"a": 5.643, "c": 11.551}, "sites": [["Rb", "1a", 0, 0, 0], ["Rb", "1a", 0, 0, 0.3346], ["Rb", "1b", "1/3", "2/3", 0.5161], ["Na", "1c", "2/3", "1/3", 0.1638], ["Na", "1c", "2/3", "1/3", 0.7201], ["Tl", "1b", "1/3", "2/3", 0.8326], ["Bi", "1a", 0, 0, 0.6819], ["Bi", "1b", "1/3", "2/3", 0.1699]], "relaxed_in": "r²SCAN+rVV10", "starting_structure": "a calculated one from the Open Quantum Materials Database"}, "values": {"band_gap_eV": 0.75, "gap_type": "indirect", "valence_top_at": "K", "conduction_bottom_at": "A", "least_direct_gap_eV": 1.06, "least_direct_gap_at": "A", "band_gap_with_spin_orbit_eV": 0.39, "least_direct_gap_with_spin_orbit_eV": 0.47}, "ground_state": {"method": "r²SCAN+rVV10", "program": "dft", "energy_above_hull_meV_per_atom": 45, "band_gap_eV": 0.66, "band_gap_with_spin_orbit_eV": 0.35, "magnetic_order": "none"}, "notes_on_the_results": {"notes": ["In so narrow a gap the coupling may have inverted the bands, which this calculation doesn't check."]}, "run_times": {"this_property": ["HSE06 single point with band energies, 2 runs (8 atoms): 22 s (36 k-points, bands at 6 k-points) and 68 s (75 k-points, bands at 8 k-points) on 16 vCPUs (Intel Xeon).", "HSE06+SOC single point with band energies (8 atoms, 36 k-points, bands at 2 k-points): 6.5 min on 16 vCPUs (Intel Xeon).", "Together these used 2.1 vCPU-hours."]}}